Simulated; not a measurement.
{"conductor": "CoAl (CsCl type)", "space_group": "Pm-3m (221)", "shape": "a free-standing (111) film with both faces ending in Al", "atoms_in_the_bare_cut's_repeat": "Al5Co4", "nominal_thickness_nm_at_PBEsol's_lattice": 0.73, "series": ["The (111) films of CoAl (CsCl type) with both faces ending in Al", "Conductors' bare films of about 0.7 nm in thickness"], "about": "The ballistic conductance counts the channels that are open along the current, with the atoms at rest. It's the most that this perfect periodic structure could pass, with ideal contacts, and isn't a resistivity: a real line conducts far less once it's longer than a mean free path, and roughness can scatter its surface's states most.", "method": "Plane-wave PAW DFT in VASP, in PBEsol, r²SCAN and RPBE, at 450 eV, with the datasets Al and Co, about 15 Å of vacuum and no dipole correction. The structure is PBEsol's, and in r²SCAN and RPBE it's scaled evenly to that method's own bulk volume, without being relaxed again. The self-consistent run, which gives the work function, has a Gaussian smearing of 0.06 eV, and k-points that span 60 Å or more. In its fixed potential we took the bands and their slopes at 409 k-points in PBEsol, on a mesh that is 2 times as fine near the Fermi level. Our own script then continued each level linearly across its cell of that mesh, found the chemical potential at 300 K, and averaged the number of open channels over the electrons' energies. The bulk's values are calculated likewise, along the same direction. The nominal thickness is that of a layer that holds the conductor's atoms at the bulk's mean volume for an atom. The excess energy is at 0 K, over as much of the bulk crystal as its atoms make, with the rest as Al metal. That is a lower bound, as the conductor may form a richer compound before it can stand beside that element. 1 fΩ m² is 10⁻¹⁵ Ω m², and one quantum is 77.5 µS.", "structure_found_by": "It's a flat cut through the crystal. It keeps PBEsol's bulk lattice along its plane, in the shortest repeat. PBEsol relaxed all its atoms, both as cut and from a shaken start with no symmetry. The shaken one ended no lower, to within 5 meV, so PBEsol then relaxed the other. Longer repeats and other packings weren't searched, so it needn't be the lowest form, and a real film might reconstruct or break up. PBEsol's relaxation has 0.1 eV of smearing, and k-points that span 40 Å or more. With those it also tried a start with parallel moments and one with mixed signs. No moment of 0.1 μB stayed that lowers the cell by 3 meV, so the final runs start with no spin.", "tests": "Our sums gave free electrons' exact conductance within 1% in one, two and three dimensions, but they can miscount at a node or a small gap, usually upwards, unless the mesh there is very fine. Several metals' bulk conductances are within about 1% of those that a second code, our DFT code, gave by another method, and CoSi's and CuAl2's within 3%. A finer mesh moved most tested bulks' by at most about 1%. In seven films, of Cu, Ru, Mo, NiAl, MoP, CoSi and NbAs, a cutoff of 600 eV, 5 Å more vacuum, denser k-points or a finer mesh for the bands moved r²SCAN's conductance by at most 1.1%, its excess energy by 0.4% and its work function by 0.03 eV (0.7%). ", "lab_check": "The conductance hasn't been checked against measurements. The work functions missed our check, on 24 clean faces of ten elements, in films of 1.5 nm or more, against Derry, Kern and Worth's recommended values (as arXiv:1902.07811 quotes them). On average r²SCAN's were 0.28 eV (5.9%) off, PBEsol's 0.20 eV (4.2%) and RPBE's 0.41 eV (8.7%), mostly too low, where our mark was 5%. Their changes between faces were 38 to 43% off, against a mark of 35%, though about 89% had the right sign.", "results": {"PBEsol": {"ballistic_conductance_along": {"[10-1]": {"in_quanta_of_2e2_over_h_per_nm_of_width": 6.2, "per_area_of_the_cross_section_per_fOhm_m2": 0.655, "the_bulk's_per_fOhm_m2": 0.436, "over_the_bulk's": 1.5, "quanta_with_the_chemical_potential_shifted_by_eV": {"-0.2": 8.25, "-0.1": 7.56, "+0.1": 6.45, "+0.2": 5.92}, "conductivity_over_the_bulk's_if_all_states_had_one_lifetime": 1.31}, "[1-21]": {"in_quanta_of_2e2_over_h_per_nm_of_width": 6.33, "per_area_of_the_cross_section_per_fOhm_m2": 0.669, "the_bulk's_per_fOhm_m2": 0.447, "over_the_bulk's": 1.5, "quanta_with_the_chemical_potential_shifted_by_eV": {"-0.2": 8.23, "-0.1": 7.68, "+0.1": 6.52, "+0.2": 6.11}, "conductivity_over_the_bulk's_if_all_states_had_one_lifetime": 1.31}}, "density_of_states_at_the_chemical_potential_per_eV_and_atom_of_the_conductor": 0.465, "the_bulk's_density_of_states": 0.343, "work_function_eV": 4.59, "excess_energy_eV_per_atom": 0.382, "excess_energy_per_nominal_surface_J_m2": 2.0}, "r²SCAN": {"lengths_scaled_by": 0.9994, "ballistic_conductance_along": {"[10-1]": {"in_quanta_of_2e2_over_h_per_nm_of_width": 6.91, "per_area_of_the_cross_section_per_fOhm_m2": 0.731, "the_bulk's_per_fOhm_m2": 0.379, "over_the_bulk's": 1.93, "quanta_with_the_chemical_potential_shifted_by_eV": {"-0.2": 8.81, "-0.1": 8.14, "+0.1": 6.49, "+0.2": 5.61}, "conductivity_over_the_bulk's_if_all_states_had_one_lifetime": 1.52}, "[1-21]": {"in_quanta_of_2e2_over_h_per_nm_of_width": 6.96, "per_area_of_the_cross_section_per_fOhm_m2": 0.736, "the_bulk's_per_fOhm_m2": 0.387, "over_the_bulk's": 1.9, "quanta_with_the_chemical_potential_shifted_by_eV": {"-0.2": 8.75, "-0.1": 8.17, "+0.1": 6.57, "+0.2": 5.81}, "conductivity_over_the_bulk's_if_all_states_had_one_lifetime": 1.52}}, "density_of_states_at_the_chemical_potential_per_eV_and_atom_of_the_conductor": 0.656, "the_bulk's_density_of_states": 0.299, "work_function_eV": 4.65, "excess_energy_eV_per_atom": 0.399, "excess_energy_per_nominal_surface_J_m2": 2.09}, "RPBE": {"lengths_scaled_by": 1.0172, "ballistic_conductance_along": {"[10-1]": {"in_quanta_of_2e2_over_h_per_nm_of_width": 6.16, "per_area_of_the_cross_section_per_fOhm_m2": 0.64, "the_bulk's_per_fOhm_m2": 0.419, "over_the_bulk's": 1.53, "quanta_with_the_chemical_potential_shifted_by_eV": {"-0.2": 7.93, "-0.1": 7.72, "+0.1": 6.33, "+0.2": 5.74}, "conductivity_over_the_bulk's_if_all_states_had_one_lifetime": 1.32}, "[1-21]": {"in_quanta_of_2e2_over_h_per_nm_of_width": 6.27, "per_area_of_the_cross_section_per_fOhm_m2": 0.651, "the_bulk's_per_fOhm_m2": 0.429, "over_the_bulk's": 1.52, "quanta_with_the_chemical_potential_shifted_by_eV": {"-0.2": 7.88, "-0.1": 7.8, "+0.1": 6.38, "+0.2": 5.9}, "conductivity_over_the_bulk's_if_all_states_had_one_lifetime": 1.32}}, "density_of_states_at_the_chemical_potential_per_eV_and_atom_of_the_conductor": 0.523, "the_bulk's_density_of_states": 0.374, "work_function_eV": 4.46, "excess_energy_eV_per_atom": 0.331, "excess_energy_per_nominal_surface_J_m2": 1.67}}, "agreement_on_the_conductance_per_area": {"[10-1]": {"range_across_methods_as_percent_of_their_mean": 13, "it_is": "above the bulk's in every method"}, "[1-21]": {"range_across_methods_as_percent_of_their_mean": 12, "it_is": "above the bulk's in every method"}}, "inside_the_film": {"about": "In PBEsol. The shares of the conductance along [10-1] weigh each state by its projections on the atoms' spheres, which favour d orbitals.", "layers": 9, "spacings_of_the_top_layers_in_the_bulk_and_here_A": [[0.815, 0.86], [0.815, 0.666], [0.815, 0.925]], "percent_of_the_conductance_by_layer_from_the_top": [["Al", 2.6], ["Co", 26.6], ["Al", 1.3], ["Co", 19.2], ["Al", 0.8], ["Co", 19.2], ["Al", 1.3], ["Co", 26.6], ["Al", 2.6]]}, "structure_in_PBEsol": {"repeat_A": [[3.9926, 0.0, 0.0], [1.9963, 3.4577, 0.0]], "currents'_directions": {"[10-1]": [1.0, 0.0, 0.0], "[1-21]": [0.0, -1.0, 0.0]}, "atoms_A": [["Al", 1.996, 1.153, 7.519], ["Co", 3.993, 2.305, 8.379], ["Al", 0.0, 0.0, 9.045], ["Co", 1.996, 1.153, 9.971], ["Al", 3.993, 2.305, 10.75], ["Co", 0.0, 0.0, 11.529], ["Al", 1.996, 1.153, 12.455], ["Co", 3.993, 2.305, 13.121], ["Al", 0.0, 0.0, 13.981]]}, "run_times": ["PBEsol relaxation of a bulk crystal, in VASP, 3 runs (1 to 2 atoms): 5 to 7 s each on 16 vCPUs (AMD EPYC).", "PBEsol bands of a bulk crystal, in VASP (2 atoms): 82 s on 16 vCPUs (AMD EPYC).", "r²SCAN relaxation of a bulk crystal, in VASP, 4 runs (1 to 2 atoms): 12 to 30 s each on 16 vCPUs (AMD EPYC).", "r²SCAN bands of a bulk crystal, in VASP (2 atoms): 194 s on 16 vCPUs (AMD EPYC).", "RPBE relaxation of a bulk crystal, in VASP, 4 runs (1 to 2 atoms): 6 to 12 s each on 16 vCPUs (AMD EPYC).", "RPBE bands of a bulk crystal, in VASP (2 atoms): 70 s on 16 vCPUs (AMD EPYC).", "PBEsol relaxation of a film, in VASP, 3 runs (9 atoms): 60 to 164 s each on 16 vCPUs (AMD EPYC, Intel Xeon).", "PBEsol single point of a film, in VASP, 2 runs (9 atoms): 75 to 173 s each on 16 vCPUs (AMD EPYC, Intel Xeon).", "PBEsol bands of a film, in VASP (9 atoms): 421 s on 16 vCPUs (AMD EPYC).", "PBEsol single point of a bulk crystal, in VASP, 2 runs (1 to 2 atoms): 5 to 23 s each on 16 vCPUs (AMD EPYC).", "r²SCAN bands of a film, in VASP (9 atoms): 1,430 s on 16 vCPUs (AMD EPYC).", "r²SCAN single point of a bulk crystal, in VASP, 2 runs (1 to 2 atoms): 20 to 175 s each on 16 vCPUs (AMD EPYC, Intel Xeon).", "RPBE bands of a film, in VASP (9 atoms): 668 s on 16 vCPUs (AMD EPYC).", "RPBE single point of a bulk crystal, in VASP, 2 runs (1 to 2 atoms): 16 to 37 s each on 16 vCPUs (AMD EPYC, Intel Xeon)."]}